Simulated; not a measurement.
{"formula": "BaMnBiF", "space_group": "P4/nmm", "property": "altermagnetism and spin splitting", "method": {"name": "r²SCAN+rVV10", "program": "dft", "known_error": "Its classing of a given order agreed with a second analysis for all 137 antiferromagnets in our tests, so it is as sure as the calculated order and structure."}, "notes": ["These values belong to the calculated collinear order, which may well not be the real one, and another order would have others.", "In the calculated order, spins are opposed in all of the Mn–Mn pairs at 3.20 Å and in none at 4.53 Å. The real crystal's pattern can be another.", "The values leave out spin–orbit coupling.", "The remaining notes are on the crystal's structure and ground state.", "Without spin–orbit coupling, the gap in r²SCAN+rVV10 of a compound of Pb, Bi or Po can be far wider than the real one, as it is in PbTe and Bi₂Te₃.", "With spin–orbit coupling a gap in r²SCAN+rVV10 is usually too narrow, so it needn't be nearer the real one than the gap without.", "r²SCAN+rVV10 can choose the wrong magnetic order, or give one to a crystal that really has none."], "values": {"is_altermagnet": false, "largest_spin_moment_within_a_sphere_μB": 4.27}, "structure": {"origin_choice": 2, "cell": {"a": 4.528, "c": 9.777}, "sites": [["Ba", "2c", 0.25, 0.25, 0.358], ["Mn", "2a", 0.75, 0.25, 0], ["Bi", "2c", 0.25, 0.25, 0.8259], ["F", "2b", 0.75, 0.25, 0.5]], "relaxed_in": "r²SCAN+rVV10", "starting_structure": "a calculated one from the Open Quantum Materials Database"}, "ground_state": {"method": "r²SCAN+rVV10", "program": "dft", "energy_above_hull_meV_per_atom": 0, "magnetic_order": "antiferromagnetic"}, "notes_on_the_results": {"notes": ["It isn't an altermagnet, since an inversion takes one spin's atoms to the other's, which makes the two spins' bands the same at every k-point. None of the orders that were searched is one."]}}